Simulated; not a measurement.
{"formula": "ScNi3B2", "space_group": "Imma", "property": "optical response and colour of a metal", "method": {"name": "r²SCAN", "program": "dft", "known_error": "In our tests on 21 metals, its reflectance near 633 nm missed the measured one by 4 percentage points in the median, but by 19 to 28 in copper, TiN and AuAl₂, and in an earlier test by 38 in VN."}, "notes": ["The spectrum is that of independent particles, without local fields or spin–orbit coupling. The free electrons' damping isn't calculated, but taken as 0.1 eV. The transitions between bands are smeared by 0.1 eV, and their lifetimes, which would smooth peaks and dips, are left out.", "A reflectance is a flat surface's at normal incidence, and the colour is that of its mirror reflection in daylight. They and ε are means over polarisations. The film is free-standing and has that mean ε, and the sunlight is AM1.5G. The sphere is far smaller than the wavelength, and a value for a range is a mean over photon energy. The dip is the lowest clear local minimum from 390 to 750 nm, and its place is only rough.", "The lowest plasmon is taken as the first energy at which ε₁ rises through zero with an ε₂ under 2, or under 5 if that zero is sharp. The strongest peak of energy loss can lie far higher. Over 8 eV ε₁ often grazes zero, so the plasmon can be many eV wide, and another zero could have counted. Its energy hasn't been tested against measurement."], "values": {"unscreened_plasma_energy_of_free_electrons_eV": 3.51, "least_unscreened_plasma_energy_over_polarisations_eV": 2.87, "polarisation_of_plasmon_and_onset": "along c", "lowest_plasmon_eV": 18.33, "interband_onset_eV": null, "reflectance_percent": {"450 nm": 41, "550 nm": 45, "633 nm": 53, "650 nm": 55}, "permittivity_at_633_nm": {"ε1": -3.4, "ε2": 16}, "dip_in_reflectance": {"wavelength_nm": 430, "reflectance_percent": 41}, "interband_ε2": {"0.5 eV": 54, "0.75 eV": 36, "1 eV": 31, "1.25 eV": 30, "1.5 eV": 25, "2 eV": 15, "3 eV": 12, "5 eV": 8.6}, "plasmonic_quality_−ε1/ε2_at_633_nm": 0.21, "colour_CIELAB": {"L*": 74, "a*": 4, "b*": 5, "C*": 7}, "sunlight_absorbed_by_an_opaque_piece_percent": 46, "daylight_through_a_10_nm_film_percent": 32, "width_of_hyperbolic_range_eV": 0.0, "absorption_of_a_small_sphere_in_water_um2_per_um3": {"400 to 700 nm": 16, "700 to 1350 nm": 6.0}, "mean_interband_ε2_from_800_to_2500_nm": 33}, "structure": {"cell": {"a": 6.08, "b": 8.347, "c": 4.798}, "sites": [["Sc", "4e", 0, 0.25, 0.7435], ["Ni", "4c", 0.25, 0.25, 0.25], ["Ni", "8f", 0.292, 0, 0], ["B", "8h", 0, 0.0658, 0.1815]], "relaxed_in": "r²SCAN", "starting_structure": "a calculated one, made by putting other elements into a structure from the Materials Project or the Crystallography Open Database and relaxing it with the learned potential PET-OMat"}, "ground_state": {"method": "r²SCAN", "program": "dft", "energy_above_hull_meV_per_atom": 0, "magnetic_order": "none"}, "notes_on_the_results": {"notes": ["The free electrons' plasma energy is 3.51 eV (2.9 along a, 3.4 along b and 4.2 along c). The plasmon is given for light polarised along c, where the crystal conducts best. That polarisation's ε₁ first rises through zero at 1.62 eV, but with an ε₂ of 15 that is too damped to count as a plasmon. The lowest zero that is sharp, or has little loss, is the plasmon at 18.33 eV.", "For light polarised along c, the ε₂ of the transitions between bands is already over 1 at 0.3 eV, the lowest energy that is looked at, so no onset is given. A clear window, in which it stays under 1 just above the plasmon, is looked for only where the plasmon lies under 5 eV.", "At 633 nm, by axis, ε is −10 + 22i along a, −0.90 + 13i along b and 0.59 + 14i along c. Depending on the polarisation, it reflects 65% along a, 48% along b and 47% along c, a contrast of 18 points.", "The absorption of a small sphere of it in water has no strong, clear peak between 0.5 and 5 eV, but rises to 53 μm² per μm³ by 5 eV. The sphere's plasmon needs ε₁ near −3.5 and a small ε₂.", "From 2.93 eV to 5.93 eV, ε₁ is negative for one polarisation and positive for another, and that is the widest of several such stretches. But to count as hyperbolic it has to be larger in size than ε₂ in both, and no such range is 0.05 eV wide. Within that stretch it comes nearest at 3.16 eV, where ε is −2.2 + 14i along a, 5.8 + 10i along b and 4.5 + 11i along c."]}, "run_times": {"this_property": ["r²SCAN single point with independent-particle optics (12 atoms, 576 k-points, 288-point k-mesh for the optics, 155 bands, k·p interpolation between the k-points): 2.4 min on 4 vCPUs (AMD EPYC)."]}}